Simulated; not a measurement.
{"formula": "FePS3", "space_group": "P-1", "property": "relaxed structure and ground state", "method": {"name": "PBE", "program": "dft", "in_general": "The crystal is relaxed with density functional theory in a plane-wave PAW code, using PBE, a GGA functional, with spin. DFT starts from a learned potential's guess (PET-MAD or PET-OMat) where that lies near the starting structure, and from the starting structure too where the guess goes far. A few collinear magnetic orders are tried wherever a moment survives, and the relaxation keeps the starting symmetry unless such an order lowers it. All this is at 0 K, for perfectly ordered crystals, without zero-point energy, spin–orbit coupling, a Hubbard U or long-range dispersion forces."}, "values": {"volume_Å3_per_atom": 22.42, "density_g_per_cm3": 2.71, "formation_energy_eV_per_atom": -0.265, "band_gap_eV": 0.59, "least_direct_gap_eV": 0.61, "magnetic_order": "antiferromagnetic", "net_spin_moment_μB_per_formula_unit": 0.0, "largest_atomic_spin_moment_μB": 3.26}, "structure": {"cell": {"a": 5.873, "b": 5.903, "c": 7.681, "alpha": 73.77, "beta": 82.93, "gamma": 61.28}, "sites": [["Fe", "2i", 0.1394, 0.135, 0.499], ["P", "2i", 0.489, 0.4577, 0.649], ["S", "2i", 0.1508, 0.435, 0.7057], ["S", "2i", 0.1773, 0.9013, 0.2738], ["S", "2i", 0.4916, 0.7733, 0.708]], "relaxed_in": "PBE", "starting_structure": "a measured one from the Crystallography Open Database", "before_relaxation": {"space_group": "C2/m", "cell": {"a": 5.934, "b": 10.28, "c": 6.772, "beta": 107.2}, "sites": [["Fe", "4g", 0, 0.1672, 0], ["P", "4i", 0.4429, 0, 0.8292], ["S", "4i", 0.2508, 0, 0.2474], ["S", "8j", 0.2481, 0.3341, 0.2479]]}}, "measured": ["The calculation began from the structure of COD 1527654 (Klingen et al., Zeitschrift für anorganische und allgemeine Chemie 401, 97, 1973)."], "notes_on_the_results": {"notes": ["Relaxed FePS₃: space group P-1, 10 atoms in the primitive cell, 22.42 Å³ per atom, 2.71 g/cm³", "The crystal began in space group C2/m with 10 atoms in the primitive cell, and lost some of that symmetry.", "Neighbours: Fe has 6 S at 2.43 to 2.72 Å and 1 Fe at 2.78 Å [FeS₆ octahedron, uneven bonds, angles 80 to 110°]. P has 3 S (2 at 2.04 and 1 at 2.07 Å) and 1 P at 2.20 Å. S1 has 1 P at 2.04 Å and 2 Fe at 2.47 and 2.72 Å. S2 has 1 P at 2.07 Å and 2 Fe at 2.43 Å. S3 has 1 P at 2.04 Å and 2 Fe at 2.46 and 2.70 Å.", "The strongest bonds, judged by their lengths, form layers, and the shortest contact between those is S–S at 4.52 Å.", "DFT ends in this structure both from the starting structure and from a learned potential's guess.", "Formation energy: −0.265 eV per atom, from ferromagnetic bcc Fe (space group Im-3m), black P (space group Cmce; measured enthalpies usually start from red P or else from white P, which lies higher) and orthorhombic S₈ (space group Fddd).", "Magnetism: antiferromagnetic, with no net moment. Spins are parallel out to 3.74 Å, and opposed in all of the Fe–Fe pairs at 3.81 Å. The spins form (010) layers 1.4 to 3.7 Å apart, two up and two down. The moments within atomic spheres, whose radii are about 0.4 of each atom's shortest bond and so grow with it, are Fe ±3.26, S3 ±0.06, S2 ±0.08 μB.", "This is the lowest state found from 16 collinear starts. On the structure to which parallel spins first relaxed, rougher runs with fewer k-points give the states these energies in meV per Fe, by the share of Fe–Fe pairs that are opposed: none at 3.39 Å, all at 3.50 Å and all at 7.62 Å, −38; none at 3.39 Å, all at 3.50 Å and none at 7.62 Å, −37; this order (half at 3.39 Å, none at 3.50 Å and half at 7.62 Å), −25; none at 3.39 Å, none at 3.50 Å and all at 7.62 Å, −1.1; parallel, 0; all at 3.39 Å, none at 3.50 Å and none at 7.62 Å, +72. With each relaxed and with the full k-points, this state lies 57 meV per Fe below parallel spins. The order that is lowest in the list was relaxed too, and ended clearly higher. The list leaves out further states, from +46 up.", "This order ends lower than in the list, after a relaxation that strains the crystal by up to 1.6% and shifts atoms by up to 0.29 Å.", "Parallel spins gain 16.4 meV per Fe by a distortion that changes the crystal's symmetry, to which an opposed order led, and the comparison allows for that.", "Band gap (PBE): 0.59 eV, indirect. The least direct gap is 0.61 eV. That is in the zone of the magnetic cell, which is twice as large as the crystal's primitive cell and folds its bands."]}, "run_times": {"this_calculation": ["PBE single point, 10 runs (10 atoms): from 5 s (48 k-points, spin-polarised) to 31 s (180 k-points, spin-polarised, light settings) on 4 vCPUs (AMD EPYC), summing to 2.6 min.", "PBE single point, 14 runs (20 atoms, spin-polarised, light settings): from 5 s (80 k-points) to 33 s (90 k-points) on 16 vCPUs, summing to 3.3 min.", "PBE relaxation, 13 runs: from 6 s (10 atoms, 80 k-points, spin-polarised, 2 steps) to 14 min (20 atoms, 96 k-points, spin-polarised, 24 steps) on 16 vCPUs, summing to 34 min.", "PBE relaxation (10 atoms, 100 k-points, 3 steps): 11 s on 4 vCPUs (AMD EPYC).", "PBE single point with band energies, 2 runs (20 atoms, 96 k-points, spin-polarised): 29 s (bands at 52 k-points) and 46 s (bands at 173 k-points) on 16 vCPUs (AMD EPYC).", "Together these used 11 vCPU-hours."]}}